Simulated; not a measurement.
{"formula": "MgIn6Br8", "space_group": "R-3", "property": "relaxed structure and formation energy", "method": {"name": "r²SCAN+rVV10", "program": "dft"}, "notes": ["The hull is built from a list of measured and predicted phases of these elements, in the same method. Most of those were relaxed by a learned potential and then loosely by DFT, which in a few left the potential's cell as it was.", "A label such as Br1 counts that element's sites, in the structure's order.", "The formation energy is relative to hcp Mg, fcc In and solid Br₂.", "Our list of phases has no other structure of this formula, so none was compared.", "The gap of a halide in r²SCAN+rVV10 is typically 25 to 35% too narrow, by our tests."], "caution": "Some of these results are doubtful; see the notes after them.", "structure": {"cell": {"a": 9.694, "c": 18.17}, "sites": [["Mg", "3a", 0, 0, 0], ["In", "18f", 0.0104, 0.3957, 0.9193], ["Br", "6c", 0, 0, 0.2972], ["Br", "18f", 0.0183, 0.7827, 0.9172]], "relaxed_in": "r²SCAN+rVV10", "before_relaxation": {"source": "a calculated one from the Alexandria database", "space_group": "R-3", "cell": {"a": 9.958, "c": 18.776}, "sites": [["Mg", "3a", 0, 0, 0], ["In", "18f", 0.0263, 0.393, 0.9272], ["Br", "6c", 0, 0, 0.3254], ["Br", "18f", 0.0015, 0.7758, 0.9183]]}}, "values": {"formation_energy_eV_per_atom": -0.89, "energy_above_hull_meV_per_atom": 45, "cohesive_energy_eV_per_atom": 2.86, "band_gap_eV": 2.66, "gap_is_direct": false, "least_direct_gap_eV": 2.67, "density_g_per_cm3": 4.56, "volume_Å3_per_atom": 32.86, "magnetic_order": "none", "dimensions_of_bonding": 3, "is_polar": false, "nearest_neighbours_Å": {"Mg–Br": 2.67, "In–Br": 3.02}, "neighbours": {"Mg": "6 Br at 2.67 Å [MgBr₆ octahedron]", "In": "5 Br at 3.02 to 3.50 Å and 1 In at 3.63 Å [2 more Br at 3.71 to 3.74 Å]", "Br1": "3 In at 3.02 Å", "Br2": "1 Mg at 2.67 Å and 4 In at 3.09 to 3.50 Å"}, "lowest_mixture_of_other_formulas": [{"formula": "InBr", "space_group": "Cmcm", "share_of_atoms": 0.8, "formation_energy_eV_per_atom": -0.741, "structure_is_from": "the Materials Project"}, {"formula": "MgBr2", "space_group": "P-3m1", "share_of_atoms": 0.2, "formation_energy_eV_per_atom": -1.71, "structure_is_from": "the Materials Project"}], "energy_above_that_mixture_meV_per_atom": 45}, "notes_on_the_results": {"notes": ["DFT reaches this structure both by itself and after a learned potential has taken the relaxation's first steps. No distortion of lower symmetry was looked for, except any that an order of spins or orbitals brings, so the crystal may be unstable against one.", "The crystal's relaxation moved far from the starting structure.", "Through its 6 Br, Mg shares faces with 6 In, and corners with 6 In. Through its 5 Br, In shares a face with 1 Mg, edges with 3 In, and corners with 1 Mg and 8 In (In–Br–In 81 to 169°).", "No moments survive from a start with parallel spins.", "The band gap is indirect, from a point near k = (0.3, 0.13, 0.07) to the zone-boundary point k = (0.5, 0, 0.5). At their nearest, the two edges' k-points lie 0.20 Å⁻¹ apart. The least direct gap lies at the zone-boundary point k = (0.5, 0, 0.5). Here k is in the reciprocal axes of the conventional cell."], "on_the_method": {"known_error": "On compounds with a large volume per atom in our tests, it missed measured formation enthalpies by 0.06 eV per atom and volumes by 1.7% on average. Its competing phases and elements may have used any of our builds. Put on one zero, their energies agreed within 0.13 meV per atom in nine of ten, but about one magnetic run in fifty ended in another state."}}, "run_times": {"relaxation_and_ground_state": ["The learned potential PET-MAD, first guess at the structure, which DFT may not use (15 atoms): 10 s on 4 vCPUs (AMD EPYC).", "r²SCAN+rVV10 single point, 2 runs (15 atoms, 3×3×3 k-mesh, spin-polarised): 32 s each on 4 vCPUs (Intel Xeon).", "r²SCAN+rVV10 relaxation, 4 runs (15 atoms): from 5 s (3×3×3 k-mesh, 5 steps) to 17 s (3×3×3 k-mesh, 9 steps) on 16 vCPUs, summing to 39 s.", "r²SCAN+rVV10 single point with band energies, 3 runs (15 atoms, 3×3×3 k-mesh): from 4 s (bands at 30 k-points) to 14 s (bands at 38 k-points) on 16 vCPUs, summing to 30 s.", "Together these used 23 vCPU-minutes."]}}